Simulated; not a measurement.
{"formula": "BiThTe", "space_group": "P4/nmm", "property": "relaxed structure and formation energy", "method": {"name": "r²SCAN+rVV10", "program": "our DFT code", "known_error": "On compounds with a large volume per atom in our tests, it missed measured formation enthalpies by 0.06 eV per atom and volumes by 1.7% on average. Its competing phases and elements may have used any of our builds. Put on one zero, their energies agreed within 0.13 meV per atom in nine of ten, but about one magnetic run in fifty ended in another state."}, "notes": ["A learned potential took the relaxation's first steps, and DFT finished it. No distortion of lower symmetry was looked for, except any that an order of spins or orbitals brings, so the crystal may be unstable against one.", "The values with spin–orbit coupling rest on a further run, with no atom moved. All the others leave it out. In our tests on ThN and ThTe, the coupling raised the formation energy by 0.01 eV per atom in our DFT code, but by 0.06 and 0.03 in VASP.", "The hull is built from a list of measured and predicted phases of these elements, in the same method. Most of those were relaxed by a learned potential and then loosely by DFT, which in a few left the potential's cell as it was.", "In our tests the cohesive energies of Th to Cm missed by up to 1 eV per atom.", "Without spin–orbit coupling, which lowers free atoms of Tl, Pb, Bi and Po, the cohesive energy is too high.", "The states at the Fermi level are averaged over about 0.1 eV.", "The formation energy is relative to rhombohedral Bi, fcc Th and trigonal Te.", "Our list of phases has no other structure of this formula, so none was compared.", "Thorium has no stable isotope, so this crystal is radioactive."], "values": {"formation_energy_eV_per_atom": -1.091, "energy_above_hull_meV_per_atom": 0, "cohesive_energy_eV_per_atom": 4.89, "band_gap_eV": 0.0, "states_at_fermi_level_per_eV_per_atom": 0.48, "unenhanced_sommerfeld_coefficient_mJ_per_K2_per_mol_of_atoms": 1.13, "density_g_per_cm3": 10.13, "volume_Å3_per_atom": 31.08, "magnetic_order": "none", "formation_energy_with_spin_orbit_eV_per_atom": -1.074, "band_gap_with_spin_orbit_eV": 0.0, "states_at_fermi_level_with_spin_orbit_per_eV_per_atom": 0.49, "dimensions_of_bonding": 3, "is_polar": false, "nearest_neighbours_Å": {"Bi–Bi": 3.18, "Th–Te": 3.29}, "neighbours": {"Bi": "4 Bi at 3.18 Å and 4 Th at 3.38 Å", "Th": "5 Te (1 at 3.29 and 4 at 3.30 Å) and 4 Bi at 3.38 Å", "Te": "5 Th (1 at 3.29 and 4 at 3.30 Å) [TeTh₅ square pyramid]"}, "lowest_mixture_of_other_formulas": [{"formula": "Th7Te12", "space_group": "P-6", "share_of_atoms": 0.528, "formation_energy_eV_per_atom": -1.46, "structure_is_from": "the Materials Project"}, {"formula": "ThBi2", "space_group": "P4/nmm", "share_of_atoms": 0.417, "formation_energy_eV_per_atom": -0.69, "structure_is_from": "the Materials Project"}, {"formula": "Bi", "share_of_atoms": 0.056}], "energy_above_that_mixture_meV_per_atom": -33}, "structure": {"origin_choice": 2, "cell": {"a": 4.504, "c": 9.191}, "sites": [["Bi", "2a", 0.75, 0.25, 0], ["Th", "2c", 0.25, 0.25, 0.274], ["Te", "2c", 0.25, 0.25, 0.6317]], "relaxed_in": "r²SCAN+rVV10", "before_relaxation": {"source": "a calculated one from the Materials Project", "space_group": "P4/nmm", "origin_choice": 2, "cell": {"a": 4.541, "c": 9.203}, "sites": [["Bi", "2a", 0.75, 0.25, 0], ["Th", "2c", 0.25, 0.25, 0.272], ["Te", "2c", 0.25, 0.25, 0.6313]]}}, "notes_on_the_results": {"notes": ["Through its 5 Te, Th shares edges with 8 Th, and corners with 4 Th (Th–Te–Th 150°). That count leaves out Bi.", "The relaxed crystal is itself among the listed phases, one from the Materials Project, and the Materials Project or the COD lists a sample in its space group.", "No lower state came from starting with parallel or opposed spins."]}, "run_times": {"relaxation_and_ground_state": ["Our DFT code, r²SCAN+rVV10 single point, 10 runs: from 8 s (6 atoms, 192 k-points, light settings) to 23 s (12 atoms, 98 k-points, spin-polarised, light settings) on 4 vCPUs (AMD EPYC), summing to 2.4 min.", "Our DFT code, r²SCAN+rVV10 single point, 2 runs (12 atoms, 96 k-points, spin-polarised, light settings): 7 to 11 s each on 16 vCPUs (AMD EPYC).", "Our DFT code, r²SCAN+rVV10 relaxation (6 atoms, 192 k-points, 5 steps): 17 s on 4 vCPUs (AMD EPYC).", "Our DFT code, r²SCAN+rVV10 single point with band energies (6 atoms, 216 k-points, bands at 126 k-points): 7 s on 16 vCPUs (AMD EPYC).", "Our DFT code, r²SCAN+rVV10 single point with density of states (6 atoms, 128 k-points, 1,024-point k-mesh for the density of states): 14 s on 4 vCPUs (AMD EPYC).", "Our DFT code, r²SCAN+rVV10+SOC single point with density of states (6 atoms, 128 k-points, 1,024-point k-mesh for the density of states): 15 s on 16 vCPUs (AMD EPYC).", "Together these used 22 vCPU-minutes."]}}